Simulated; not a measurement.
{"formula": "CaSc2O4", "space_group": "Fd-3m", "property": "Seebeck coefficient against doping and temperature", "of": {"carriers": "holes"}, "method": {"name": "Boltzmann equation at a constant relaxation time, on r²SCAN's bands with spin–orbit coupling", "program": "The DFT code and BoltzTraP2 26.3.1", "known_error": "In our only tests with gaps over 1 eV in r²SCAN, on three oxides and TiCoSb, whose gaps reach 2.2 eV, it fell short of all 14 measured coefficients, typically by a third."}, "notes": ["BoltzTraP2 interpolated the bands from 71 k-points that symmetry leaves distinct, and misses further points near the edges by about 3 meV.", "Each mass is that of one parabolic band with as many holes and the same conductivity or Seebeck coefficient.", "While one sign of carrier conducts, the coefficient depends on how the relaxation time changes with energy, and not on its length. The second set of values has scattering in proportion to the density of states, which in doped crystals missed measurements by more, nearly always falling short, and sometimes had the wrong sign.", "Doping only moves the Fermi level in the static crystal's bands, which is crude at 10²¹ per cm³. Phonon drag and polarons are left out, and whether the crystal can be so doped or so heated isn't calculated.", "The remaining notes are on the crystal's structure and ground state.", "The gap in r²SCAN is typically 20 to 30% too narrow, by our tests."], "caution": "Some of these results are doubtful; see the notes after them.", "values": {"net_doping_per_cm3": [1e+18, 1e+19, 1e+20, 1e+21], "seebeck_coefficient_microvolt_per_K": {"300 K": [750, 552, 355, 169], "600 K": [823, 625, 426, 230], "900 K": [857, 659, 460, 262]}, "seebeck_coefficient_with_scattering_by_density_of_states_microvolt_per_K": {"300 K": [688, 490, 293, 112], "600 K": [775, 577, 379, 186], "900 K": [824, 625, 427, 232]}, "conductivity_over_relaxation_time_1e18_per_ohm_m_s": {"300 K": [0.015, 0.15, 1.5, 14], "600 K": [0.011, 0.11, 1.1, 10], "900 K": [0.0079, 0.079, 0.79, 7.5]}, "fermi_level_below_the_valence_band_top_eV": {"300 K": [-0.16, -0.1, -0.04, 0.03], "600 K": [-0.39, -0.27, -0.15, -0.02], "900 K": [-0.63, -0.46, -0.28, -0.09]}, "conductivity_mass_in_electron_masses": {"300 K": [1.9, 1.9, 1.9, 2.0], "600 K": [2.6, 2.6, 2.6, 2.8], "900 K": [3.6, 3.6, 3.6, 3.7]}, "seebeck_mass_in_electron_masses": {"300 K": [7.3, 7.3, 7.3, 7.3], "600 K": [6.4, 6.4, 6.4, 6.2], "900 K": [5.6, 5.6, 5.6, 5.4]}, "highest_power_factor_over_relaxation_time_1e10_W_per_m_K2_s": {"300 K": 40, "600 K": 53, "900 K": 52}, "doping_at_that_power_factor_per_cm3": {"300 K": 1e+21, "600 K": 1e+21, "900 K": 1e+21}, "seebeck_coefficient_at_that_power_factor_microvolt_per_K": {"300 K": 169, "600 K": 230, "900 K": 262}, "gap_of_these_bands_eV": 4.31}, "structure": {"origin_choice": 2, "cell": {"a": 9.068}, "sites": [["Ca", "8a", 0.125, 0.125, 0.125], ["Sc", "16d", 0.5, 0.5, 0.5], ["O", "32e", 0.2662, 0.2662, 0.2662]], "relaxed_in": "r²SCAN", "starting_structure": "a calculated one from the Open Quantum Materials Database"}, "ground_state": {"method": "r²SCAN", "program": "dft", "energy_above_hull_meV_per_atom": 25, "magnetic_order": "none"}, "notes_on_the_results": {"notes": ["The bands have a gap of 4.31 eV, against a gap of 4.31 eV without spin–orbit coupling.", "Within 0.3 eV of their top, the valence bands have maxima at X (3 valleys, shared by 2 bands), at L (4 valleys, 0.13 eV lower) and at Γ (one valley, 0.26 eV lower). Valleys with a barrier of under 15 meV between them count as one.", "The highest power factor is sought among the dopings of 10¹⁷ to 10²¹ per cm³ that give the coefficient the carriers' own sign, and leave the Fermi level within 0.5 eV of the gap. At 300, 600 and 900 K it is still rising at one of those limits.", "The remaining notes are on the crystal's structure and ground state.", "The crystal lies 25 meV per atom above another structure of this formula, a measured one (COD 1528585) in space group Pnma."]}, "run_times": {"this_property": ["r²SCAN+SOC single point with band energies, 3 runs (14 atoms, 4×4×4 k-mesh): from 8 s (bands at 16 k-points) to 22 s (bands at 79 k-points) on 16 vCPUs (AMD EPYC), summing to 39 s.", "BoltzTraP2, band interpolation and Boltzmann transport (14 atoms, 14 bands, 71 irreducible k-points): 8 s on 4 vCPUs (AMD EPYC).", "BoltzTraP2, band interpolation and search for valleys (14 atoms, 14 bands, 71 irreducible k-points): 3 s on 4 vCPUs (AMD EPYC).", "Together these used 11 vCPU-minutes."]}}